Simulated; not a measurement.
{"formula": "Sr3Sn2O7", "space_group": "I4/mmm", "property": "surface energy and band edges", "of": {"face": "(0 0 1)", "termination": "O, with Sr at 0.25 Å beneath it as cut"}, "method": {"name": "r²SCAN on a slab, with HSE06 for the band edges that are marked so", "program": "dft", "known_error": "In our tests on ten faces, ionisation energies were on average 0.4 eV off in HSE06 and 0.8 in r²SCAN, and up to 1.1 and 1.7 too low (MgO), and seven faces' affinities 0.3 and 0.4 eV off on average, and up to 0.9 and 1.2; the surface energy is untested."}, "notes": ["The cut breaks 12.1 Sr–O (2.41 Å) bonds per nm², for the two new faces together.", "The slab is bare and stoichiometric. A learned potential (PET-OMat) chose its cut and starting positions, from which r²SCAN relaxed it, with its middle held. A reconstruction may have been missed.", "The values leave out spin–orbit coupling.", "The remaining notes are on the crystal's structure and ground state.", "The gap in r²SCAN is typically 20 to 30% too narrow, by our tests."], "structure": {"cell": {"a": 4.063, "c": 20.671}, "sites": [["Sr", "2a", 0, 0, 0], ["Sr", "4e", 0, 0, 0.1857], ["Sn", "4e", 0, 0, 0.4011], ["O", "2b", 0, 0, 0.5], ["O", "4e", 0, 0, 0.3021], ["O", "8g", 0, 0.5, 0.097]], "relaxed_in": "r²SCAN", "starting_structure": "a calculated one from the Alexandria database", "slab": {"atoms": 36, "thickness_A": 31.0, "surface_cell": {"a": 4.06, "b": 4.06, "gamma": 90.0}}}, "values": {"surface_energy_J_per_m2": 0.86, "ionisation_energy_eV": 4.72, "electron_affinity_eV": 1.76, "ionisation_energy_hse06_eV": 5.45, "electron_affinity_hse06_eV": 1.54, "gap_at_face_eV": 2.96, "tensile_surface_stress_averaged_over_directions_N_per_m": 1.3, "outer_atoms_move_out_from_slab_middle_A": {"O": -0.01}}, "ground_state": {"method": "r²SCAN", "program": "dft", "energy_above_hull_meV_per_atom": 14, "magnetic_order": "none"}, "notes_on_the_results": {"notes": ["The remaining notes are on the crystal's structure and ground state.", "Another structure of this formula, one from the Materials Project in space group Cmcm, lies 13 meV per atom below the crystal."]}, "run_times": {"this_property": ["The learned potential PET-OMat, first guess at the structure, which DFT may not use (12 atoms): 11 s on 4 vCPUs (AMD EPYC).", "The learned potential PET-OMat, screening and relaxations of candidate slabs, 3 runs (at most 128 atoms): from 92 s (1 face) to 8.9 min (14 faces) on 16 vCPUs (AMD EPYC), summing to 12 min.", "r²SCAN relaxation in a fixed cell (24 atoms, 16 k-points, cell with vacuum, 4 steps): 57 s on 4 vCPUs (Intel Xeon).", "r²SCAN relaxation in a fixed cell, 5 runs (cell with vacuum): from 7 s (36 atoms, 16 k-points, 2 steps) to 1.8 min (72 atoms, 9 k-points, 7 steps) on 16 vCPUs, summing to 4.3 min.", "r²SCAN single point, 8 runs: from 16 s (12 atoms, 75 k-points) to 1.9 min (72 atoms, 3 k-points, cell with vacuum) on 4 vCPUs (Intel Xeon), summing to 5.9 min.", "r²SCAN single point, 4 runs (cell with vacuum): from 17 s (48 atoms, 9 k-points) to 30 s (108 atoms, 5 k-points) on 16 vCPUs, summing to 88 s.", "r²SCAN single point with band energies, 3 runs (cell with vacuum): from 44 s (36 atoms, 25 k-points, bands at 23 k-points) to 2.9 min (108 atoms, 5 k-points, bands at 15 k-points) on 16 vCPUs (Intel Xeon), summing to 6.3 min.", "r²SCAN single point with band energies, 2 runs (12 atoms, bands at 1 k-point): 9 s (49 k-points) and 10 s (64 k-points) on 4 vCPUs (Intel Xeon).", "HSE06 single point (12 atoms, 64 k-points): 10 s on 16 vCPUs (AMD EPYC).", "HSE06 single point, 3 runs (cell with vacuum): from 23 s (24 atoms, 9 k-points) to 3.5 min (48 atoms, 9 k-points) on 16 vCPUs (Intel Xeon), summing to 6.3 min.", "Together these used 8.7 vCPU-hours.", "These runs were for 3 cuts of its faces together."]}}